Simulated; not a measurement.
{"formula": "V9GaGeSi", "space_group": "Pmm2", "property": "orbital make-up of the electronic states", "method": {"name": "r²SCAN, with Löwdin's projections of the states", "program": "our DFT code", "known_error": "In our tests on 61 crystals, our DFT code and VASP agreed within 0.05 eV on a centre and 1 point on a share nine times in ten, but another choice of orbitals often changes a share by 10 to 60% of itself, and typically moves a centre by 0.1 eV, or by 0.3 for an early metal's d and 0.7 for a metal's p."}, "notes": ["Our DFT code projects the states on free atoms' orbitals, made orthogonal by Löwdin's method, and our own script averages over energy, so counts and shares are approximate.", "A shell's centre is the mean energy of the middle 80% of its filled states, over all its element's atoms, and its marks are the means around their 10% and 90% points. Its count includes its share of the bonds, so a formally empty shell has one too.", "Energies are from the Fermi level, and states are counted down to −17 eV. A shell may have gaps between its marks, so its centre is a mean and needn't be a level. Weight in a distant band can pull a mark far out, and the centre too.", "Densities of states are of both spins, and are converged to about 5%, except beside narrow peaks and in dips. Those at the Fermi level are averaged over about 0.1 eV, so beside a steep edge they take in its tail.", "The rest of the states lies in shells that aren't named, such as most elements' outer s, or in no orbital, as between the atoms. Most metals' empty p shells aren't projected on, so their neighbours' counts and shares take in part of that weight."], "caution": "The crystal's structure or ground state is in some doubt; see the notes after the results.", "structure": {"cell": {"a": 4.726, "b": 4.721, "c": 14.17}, "sites": [["V", "1a", 0, 0, 0], ["V", "1a", 0, 0, 0.1631], ["V", "1a", 0, 0, 0.3289], ["V", "1a", 0, 0, 0.4958], ["V", "1a", 0, 0, 0.6645], ["V", "1a", 0, 0, 0.8317], ["V", "2f", 0.2475, 0.5, 0.4099], ["V", "2f", 0.2503, 0.5, 0.7473], ["V", "2f", 0.2554, 0.5, 0.0841], ["V", "2h", 0.5, 0.2454, 0.9175], ["V", "2h", 0.5, 0.2475, 0.5804], ["V", "2h", 0.5, 0.2549, 0.2446], ["Ga", "1b", 0, 0.5, 0.5792], ["Ga", "1b", 0, 0.5, 0.9155], ["Ge", "1c", 0.5, 0, 0.4122], ["Ge", "1c", 0.5, 0, 0.7484], ["Si", "1b", 0, 0.5, 0.2467], ["Si", "1c", 0.5, 0, 0.0816]], "relaxed_in": "r²SCAN", "starting_structure": "a calculated one from the Materials Project"}, "values": {"filled_shells": {"V 3d": {"electrons_per_atom": 4.0, "centre_eV": -1.51, "lower_mark_eV": -3.7, "upper_mark_eV": -0.2}, "Ga 4s": {"electrons_per_atom": 1.2, "centre_eV": -7.35, "lower_mark_eV": -7.9, "upper_mark_eV": -4.4}, "Ga 4p": {"electrons_per_atom": 2.7, "centre_eV": -2.81, "lower_mark_eV": -4.9, "upper_mark_eV": -1.0}, "Ge 4s": {"electrons_per_atom": 1.3, "centre_eV": -9.64, "lower_mark_eV": -10.3, "upper_mark_eV": -6.5}, "Ge 4p": {"electrons_per_atom": 3.3, "centre_eV": -3.64, "lower_mark_eV": -5.1, "upper_mark_eV": -1.5}, "Si 3p": {"electrons_per_atom": 3.2, "centre_eV": -3.56, "lower_mark_eV": -5.1, "upper_mark_eV": -1.5}}, "states_at_the_fermi_level_per_eV_per_atom": 1.13, "mean_states_per_eV_per_atom_in_ranges_from_the_fermi_level": {"−1.5 to 0 eV": 1.15, "−0.3 to 0 eV": 1.49, "0 to 0.3 eV": 1.02, "0 to 1.5 eV": 0.67}, "shares_at_the_fermi_level_percent": {"V 3d": 88, "Ga 4p": 2, "Ge 4p": 1, "Si 3p": 1, "the rest": 7}, "states_at_the_fermi_level_per_eV_per_atom_of_its_element": {"V 3d": 1.32, "Ga 4s": 0.017, "Ga 4p": 0.29, "Ge 4s": 0.017, "Ge 4p": 0.19, "Si 3p": 0.17}}, "ground_state": {"method": "r²SCAN", "program": "our DFT code", "energy_above_hull_meV_per_atom": 19, "magnetic_order": "ferromagnetic", "kind_of_order_is_decided_in_this_method": false}, "notes_on_the_results": {"notes": ["Within 1.5 eV of the Fermi level the density of states, per eV and atom and averaged over about 0.1 eV, is highest (1.67) at −0.25 eV. It stays above half of that from −0.88 to +0.28 eV. Within 1.5 eV of the Fermi level it is lowest (0.41) at +0.55 eV.", "The remaining notes are on the crystal's structure and ground state.", "The magnetic order is undecided, since the lowest states are too close to rank with confidence. DFT often gives a metal weak moments that the real one lacks, so this one's may not be real."]}, "run_times": {"this_property": ["Our DFT code, r²SCAN single point with density of states (24 atoms, 192 k-points, 980-point k-mesh for the density of states, spin-polarised): 9.7 min on 16 vCPUs (Intel Xeon)."]}}